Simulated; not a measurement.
{"formula": "HfRhAl", "space_group": "P-62m", "property": "plasma frequency and Fermi velocity", "method": {"name": "r²SCAN", "program": "The DFT code and BoltzTraP2 26.3.1", "known_error": "In our tests on 28 metals, its plasma frequencies missed the measured ones by 13% in the median and were mostly too high, most of all in the magnets Fe and FeSn, at 1.7 and 2.6 times the measured."}, "notes": ["BoltzTraP2 interpolated the bands from 294 irreducible k-points. The sums over the Fermi surface are at 300 K, without spin–orbit coupling. The plasma frequency is Drude's, unscreened. All electrons are taken to have one mean free path λ, which isn't calculated. Correlations that make electrons heavier are left out."], "caution": "The crystal's structure or ground state is in some doubt; see the notes after the results.", "values": {"plasma_frequency_eV": 3.45, "rms_fermi_velocity_1e5_m_per_s": 3.77, "resistivity_times_mean_free_path_1e-16_ohm_m2": 17.8, "lowest_plasma_frequency_eV": 2.55, "highest_plasma_frequency_eV": 4.76, "resistivity_times_mean_free_path_along_best_axis_1e-16_ohm_m2": 10.4, "resistivity_times_mean_free_path_along_worst_axis_1e-16_ohm_m2": 27.7}, "structure": {"cell": {"a": 7.174, "c": 3.392}, "sites": [["Hf", "3f", 0.4035, 0, 0], ["Rh", "1a", 0, 0, 0], ["Rh", "2d", "1/3", "2/3", 0.5], ["Al", "3g", 0.7402, 0, 0.5]], "relaxed_in": "r²SCAN", "starting_structure": "a calculated one from the Open Quantum Materials Database"}, "ground_state": {"method": "r²SCAN", "program": "dft", "energy_above_hull_meV_per_atom": 9, "magnetic_order": "none"}, "notes_on_the_results": {"notes": ["The plasma frequency is 2.55 eV in the ab plane and 4.76 along c, with a root mean square of 3.45. On their own k-mesh, these sums have 0.54 states per eV and atom at the Fermi level.", "The resistivity times λ is 27.7 × 10⁻¹⁶ Ω m² in the ab plane and 10.4 along c, with a harmonic mean of 17.8.", "The remaining notes are on the crystal's structure and ground state.", "The crystal lies 9 meV per atom above another structure of this formula, one from our own calculations in space group Pnma."]}, "run_times": {"this_property": ["r²SCAN single point with band energies, 2 runs (9 atoms, 432 k-points): 25 s (bands at 64 k-points) and 31 s (bands at 120 k-points) on 4 vCPUs (AMD EPYC).", "r²SCAN single point with band energies, 3 runs (9 atoms, 432 k-points): from 17 s (bands at 294 k-points) to 26 s (bands at 320 k-points) on 16 vCPUs (AMD EPYC), summing to 62 s.", "BoltzTraP2, band interpolation and Boltzmann transport, 3 runs (9 atoms, 6 bands): from 6 s (64 irreducible k-points) to 6 s (294 irreducible k-points) on 4 vCPUs (AMD EPYC), summing to 18 s.", "Together these used 21 vCPU-minutes."]}}